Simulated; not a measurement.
{"formula": "Ba2CdWO6", "space_group": "Fm-3m", "property": "spin–orbit splittings at the band edges", "method": {"name": "r²SCAN with spin–orbit coupling", "program": "dft", "known_error": "In our tests on 11 semiconductors with no atom heavier than tellurium, r²SCAN's split-off energies were typically 5% under the measured ones (in Carrier and Wei, arXiv:cond-mat/0403409), while its gaps are usually too narrow, and its spin splittings have had only one test against measurement (Sakano et al., arXiv:1205.3005)."}, "notes": ["The bands, and so the gap, were made self-consistent with spin–orbit coupling, with no atom moved.", "The crystal has an inversion, which with time reversal keeps every level twofold, so no band's spins are split.", "The remaining notes are on the crystal's structure and ground state.", "In a wide-gap oxide of Ti, V, Nb, Ta, Mo or W, the gap in r²SCAN is typically 0 to 15% below the measured edge of absorption, by our tests.", "With spin–orbit coupling a gap in r²SCAN is usually too narrow, so it needn't be nearer the real one than the gap without."], "structure": {"cell": {"a": 8.363}, "sites": [["Ba", "8c", 0.25, 0.25, 0.25], ["Cd", "4a", 0, 0, 0], ["W", "4b", 0.5, 0.5, 0.5], ["O", "24e", 0.2704, 0, 0]], "relaxed_in": "r²SCAN", "starting_structure": "a calculated one from the Open Quantum Materials Database"}, "values": {"r²SCAN_gap_without_the_coupling_eV": 3.52, "r²SCAN_gap_with_the_coupling_eV": 3.42, "valence_top_at": "L", "conduction_bottom_at": "X", "valence_spin_splitting_meV": 0, "valence_spin_splitting_coefficient_α_eV_Å": 0, "conduction_spin_splitting_meV": 0, "conduction_spin_splitting_coefficient_α_eV_Å": 0}, "ground_state": {"method": "r²SCAN", "program": "dft", "energy_above_hull_meV_per_atom": 0, "magnetic_order": "none"}, "notes_on_the_results": {"notes": ["Without the coupling, neither edge is a threefold level that lies clear of the other bands, so no split-off energy is given."]}, "run_times": {"this_property": ["r²SCAN+SOC single point with band energies (10 atoms, 4×4×4 k-mesh, with a search for the band edges over many further k-points): 5 s on 16 vCPUs (AMD EPYC)."]}}